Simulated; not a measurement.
{"formula": "NaTaSb2O8", "space_group": "Cmmm", "property": "effective masses", "method": {"name": "r²SCAN without spin–orbit coupling or phonons, as the bare bands' conductivity masses, averaged over each edge's carriers at 300 K", "program": "The DFT code and BoltzTraP2 26.3.1", "known_error": "In our tests against HSE06 with spin–orbit coupling, r²SCAN's mean masses were 8% off for the electrons of 12 semiconductors and 13% off for the holes of nine, which were mostly too light."}, "notes": ["A carrier's mass is the harmonic mean over directions.", "The distance to the next band is the least at one k-point, among the states within 0.1 eV of the edge.", "The remaining notes are on the crystal's structure and ground state.", "The gap in r²SCAN is typically 20 to 30% too narrow, by our tests."], "values": {"electron_mass_mₑ": 0.37, "electron_masses_by_direction_mₑ": {"along a": 0.31, "along c": 0.35, "along b": 0.51}, "electron_density_of_states_mass_mₑ": 0.37, "effective_density_of_conduction_states_at_300_K_per_cm3": 5.7e+18, "conduction_bottom_at": "Γ", "distance_to_the_next_conduction_band_eV": 2.47, "hole_mass_mₑ": 2.3, "hole_masses_by_direction_mₑ": {"along b": 2.0, "along a": 2.4, "along c": 2.8}, "hole_density_of_states_mass_mₑ": 2.3, "effective_density_of_valence_states_at_300_K_per_cm3": 8.8e+19, "valence_top_at": "Γ", "distance_to_the_next_valence_band_eV": 0.43}, "structure": {"cell": {"a": 6.619, "b": 6.88, "c": 6.255}, "sites": [["Na", "2a", 0, 0, 0], ["Ta", "2d", 0, 0, 0.5], ["Sb", "4l", 0, 0.5, 0.2447], ["O", "4i", 0, 0.3176, 0], ["O", "4j", 0, 0.3044, 0.5], ["O", "8o", 0.2069, 0, 0.2799]], "relaxed_in": "r²SCAN", "starting_structure": "a calculated one from the Alexandria database"}, "ground_state": {"method": "r²SCAN", "program": "dft", "energy_above_hull_meV_per_atom": 38, "magnetic_order": "none"}, "run_times": {"this_property": ["r²SCAN single point with band energies, 3 runs (12 atoms, 72 k-points): from 8 s (bands at 80 k-points) to 13 s (bands at 96 k-points) on 4 vCPUs (Intel Xeon), summing to 29 s.", "r²SCAN single point with band energies, 3 runs (12 atoms, 72 k-points): from 8 s (bands at 320 k-points) to 10 s (bands at 177 k-points) on 16 vCPUs (Intel Xeon), summing to 27 s.", "BoltzTraP2, band interpolation and Boltzmann transport (12 atoms, 3 bands, 397 irreducible k-points): 27 s on 4 vCPUs (Intel Xeon).", "Together these used 11 vCPU-minutes."]}}